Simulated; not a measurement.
{"formula": "ZrAl3", "space_group": "I4/mmm", "property": "the formation energy and the cohesive energy", "method": {"name": "the RPA on formation and cohesion, starting from the crystal as relaxed in r²SCAN", "program": "VASP 6.6.1", "as_run": ["VASP calculated the energy by the RPA, with exact exchange, on r²SCAN's orbitals, for the structure that r²SCAN relaxed, and moved no atom."], "by_quantity": ["formation energy: RPA; from hcp Zr", "cohesive energy: RPA"], "in_general": "Exact exchange plus correlation in the random-phase approximation (RPA), on r²SCAN's orbitals, for the relaxed crystal, its elements and most free atoms, without vibrations. It takes metals and magnets. In our tests it missed 41 measured formation enthalpies by 0.05 eV per atom on average, and r²SCAN by 0.07. Twelve light insulators' cohesive energies were 0.1 to 0.4 eV per atom below the measurements in Goldzak et al. (2022). VASP gives the exchange and correlation energies. In a second check, our DFT code repeats them for the crystal and most elements, but no free atom. Our own scripts combine and extrapolate runs with several cutoffs, k-meshes, boxes and frozen cores.", "caveats": ["The error is judged from the changes with the k-mesh and from tests against a second program. The cohesive energy's error also has an allowance for the free atoms, which is largest, and partly a guess, for an open d shell. Both errors leave out the RPA's own error.", "The RPA's orbitals, r²SCAN's and not PBEsol's, were chosen here partly because they matched measured energies and volumes slightly better, in tests that may have included this crystal."]}, "notes": ["VASP calculated the energy by the RPA, with exact exchange, on r²SCAN's orbitals, for the structure that r²SCAN relaxed, and moved no atom.", "The exact exchange has a correction for the frozen outer core of Al, from separate runs with and without those shells in the valence.", "The error is judged from the changes with the k-mesh and from tests against a second program. The cohesive energy's error also has an allowance for the free atoms, which is largest, and partly a guess, for an open d shell. Both errors leave out the RPA's own error. Between two forms of one formula the elements cancel, which usually leaves an error of 0.01 to 0.025 eV per atom. The calculations went as far as 64 k-points for ZrAl₃, with reduced cutoffs on the finest mesh."], "structure": {"cell": {"a": 4.001, "c": 17.23}, "sites": [["Zr", "4e", 0, 0, 0.1189], ["Al", "4c", 0, 0.5, 0], ["Al", "4d", 0, 0.5, 0.25], ["Al", "4e", 0, 0, 0.3746]], "relaxed_in": "r²SCAN", "starting_structure": "a measured one from the Crystallography Open Database"}, "values": {"formation_energy_by_the_RPA_in_eV_per_atom": "-0.52 (from hcp Zr)", "cohesive_energy_by_the_RPA_in_eV_per_atom": 4.42}, "notes_on_the_results": {"notes": ["Formation energy by the RPA: −0.52 ± 0.03 eV per atom, from hcp Zr (space group P6_3/mmc) and fcc Al (space group Fm-3m), whose energies were found beforehand. Solid Zr and Al are as r²SCAN+rVV10 relaxed them.", "r²SCAN itself gives a formation energy of −0.525 eV per atom, from ω-Zr (space group P6/mmm, lower in r²SCAN than its usual form).", "Cohesive energy by the RPA: 4.42 ± 0.08 eV per atom, from free atoms, without zero-point motion. For comparison, it gives 5.9 ± 0.3 for hcp Zr and 3.22 for fcc Al, in eV per atom.", "r²SCAN itself gives a cohesive energy of 4.64 eV per atom. On the same structure as the RPA, exact exchange alone gives 2.2 eV per atom."], "on_the_method": {"uncertainty_of_the_calculation": {"formation energy": "0.03 eV per atom", "cohesive energy": "0.08 eV per atom"}}}, "run_times": {"this_calculation": ["Choice of k-meshes: 1 s on 4 vCPUs (Intel Xeon).", "VASP, r²SCAN ground state (8 atoms, 1,944 k-points): 3.8 min on 16 vCPUs (AMD EPYC).", "VASP, RPA@r²SCAN total energy with its ground state (8 atoms, 9 k-points, 460 eV cutoff, all bands, 307 eV response cutoff): 17 min on 32 vCPUs (AMD EPYC).", "VASP, EXX@r²SCAN energy with its ground state, 2 runs (8 atoms, 9 k-points): 22 s to 8.6 min each on 16 vCPUs (AMD EPYC).", "VASP, RPA@r²SCAN total energy at reduced cutoffs with its ground state, 2 runs (8 atoms, 380 eV cutoff, bands to 209 eV, 143 eV response cutoff): 1.7 min (9 k-points) and 5.0 min (3×3×3 k-mesh) on 16 vCPUs (AMD EPYC).", "VASP, RPA@r²SCAN total energy at reduced cutoffs with its ground state (8 atoms, 4×4×4 k-mesh, 380 eV cutoff, bands to 209 eV, 143 eV response cutoff): 17 min on 32 vCPUs (Intel Xeon).", "Together these used 23 vCPU-hours."]}}